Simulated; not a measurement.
{"formula": "K5HBr4", "space_group": "I4/mmm", "property": "Bader charges", "method": {"name": "r²SCAN+rVV10, with Bader's analysis of the density", "program": "our DFT code", "known_error": "In our tests on over 100 crystals, our DFT code's and VASP's mean charges of an element differed by 0.01 e in the median, and by about 0.3 e at most, in perchlorates, where our DFT code's match a calculation with all the electrons."}, "notes": ["A Bader charge is not an oxidation state: in a salt it's usually smaller, and in an alloy it also counts how the atoms share the space.", "Our own script averages the atoms' charges, and gives any maximum of the density on a bond between two like atoms of a non-metal or metalloid to those atoms.", "The remaining notes are on the crystal's structure and ground state.", "The gap in r²SCAN+rVV10 is typically 20 to 30% too narrow, by our tests."], "values": {"mean_charges_e": {"K": 0.83, "H": -0.81, "Br": -0.84}, "mean_basin_volumes_Å3": {"K": 22.9, "H": 30.9, "Br": 47.0}}, "structure": {"cell": {"a": 4.572, "c": 31.931}, "sites": [["K", "2a", 0, 0, 0], ["K", "4e", 0, 0, 0.2001], ["K", "4e", 0, 0, 0.4073], ["H", "2b", 0, 0, 0.5], ["Br", "4e", 0, 0, 0.0987], ["Br", "4e", 0, 0, 0.3027]], "relaxed_in": "r²SCAN+rVV10", "starting_structure": "a calculated one from the Alexandria database"}, "ground_state": {"method": "r²SCAN+rVV10", "program": "our DFT code", "energy_above_hull_meV_per_atom": 27, "magnetic_order": "none"}, "run_times": {"this_property": ["Our DFT code, r²SCAN+rVV10 single point with Bader charges (10 atoms, 128 k-points): 23 s on 4 vCPUs (Intel Xeon)."]}}